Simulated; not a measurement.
{"title": "Al(CH₃)₃(g) → Al(CH₃)₂* + CH₃*, at the two atoms of one dimer (bare Ga and bare P) on GaP(001)-2×4 with mixed dimers", "sort": "dissociative adsorption", "process": "epitaxy on GaP from the vapour, or its doping, pretreatment or contamination", "equation": "Al(CH₃)₃(g) → Al(CH₃)₂* + CH₃*", "surface": "GaP(001)-2×4 with mixed dimers: one Ga–P dimer on a whole layer of paired Ga atoms. It is clean. The site is the two atoms of one dimer (Ga and P), which are bare. In the equation, * marks a group on the surface.", "molecules": ["trimethylaluminium"], "series": [{"series": "dissociative adsorption, as the crystal changes (reaction: Al(CH₃)₃(g) → Al(CH₃)₂* + CH₃*; face: (001)-2×4 with mixed dimers; cover of the other sites: none; site: the two atoms of one dimer)", "what_changes": "the crystal", "here": "GaP, at the two atoms of one dimer (bare Ga and bare P)"}, {"series": "dissociative adsorption, as the reaction changes (crystal: GaP; face: (001)-2×4 with mixed dimers; cover of the other sites: none; at the two atoms of one dimer (bare Ga and bare P))", "what_changes": "the reaction", "here": "Al(CH₃)₃(g) → Al(CH₃)₂* + CH₃*"}, {"series": "dissociative adsorption, as the face changes (reaction: Al(CH₃)₃(g) → Al(CH₃)₂* + CH₃*; crystal: GaP; cover of the other sites: none)", "what_changes": "the face", "here": "(001)-2×4 with mixed dimers, at the two atoms of one dimer (bare Ga and bare P)"}], "method": {"slab": "The slab has 7 atomic layers, and was built at the bulk's r²SCAN+rVV10 lattice constants. Its lowest two layers are held, as is the underside's ending of H on three dangling bonds in four. The top's reconstruction and cover were chosen, and weren't tested against others. For this record DFT relaxed all but the 56 held atoms of the slab's 124 (Ga₅₀P₅₀H₂₄), in a periodic cell of 15.38 by 15.38 Å at 90° (2.36 nm²) that is 27.5 Å high.", "dft": "Plane-wave PAW DFT in our DFT code, with a cutoff of 510 eV (around which the plane waves fade out), the single k-point (0.25, 0.25), Gaussian smearing of 0.02 eV and a dipole correction. Each gas is one molecule in a box, at the same cutoff. Structures were converged on r²SCAN+rVV10's own forces, to 0.03 eV/Å unless a doubt says otherwise, by our optimiser, in which a learned potential only chooses the next point. Each energy is then a single point with a search for lower electronic states, magnetic ones included. The values in HSE06-D3(BJ), rev-vdW-DF2, RPBE and ωB97M-V are such single points on r²SCAN+rVV10's structures, and not those methods' own minima or saddles. RPBE has no dispersion term, so can put a state that dispersion binds, as it does a large adsorbed molecule, far too high.", "search": "Paths were searched with the potential PET-MAD (PET-MAD-S 1.6, learned from r²SCAN without spin), with D3(BJ) added. From 2 choices of reacting atoms it relaxed 295 poses with the bonds half made, tried to climb from 43 of them to saddles, and drove the bonds from 30 other starts, and found 24 paths, repeats included. The choices were of these sorts: Al(CH₃)₂ goes to the Ga atom and CH₃ to the P atom; Al(CH₃)₂ goes to the P atom and CH₃ to the Ga atom. 3 of the lowest paths were then tried in DFT. A path, or another reaction altogether, may exist.", "zero_point_terms": "They are harmonic, from the vibrations of 19 atoms at and around the reacting bonds, with all the others held. Each is for r²SCAN+rVV10's own states, and needn't suit a method whose value is between others.", "warnings": "The optimiser's points go through the program's interface for dynamics, which can warn of a trajectory's energy whenever the search jumps to an unrelated structure. A real change of electronic state at a given structure shows against its single point, and is then listed as a doubt."}, "known_errors": ["This sort of step missed our check against measurements. Against 3 measured activation energies of hydrides' and HCl's sticking on Si(001) and Ge(001), with zero-point terms added and the lowest of our mechanisms for each, r²SCAN+rVV10 was off by 0.33 eV on average (98% of their mean size), and too low in each. On the same structures the error was 0.26 eV (77%) in HSE06-D3(BJ), 0.21 eV (62%) in rev-vdW-DF2, 0.19 eV (57%) in RPBE. An apparent activation energy of sticking is only a rough measure of the saddle's energy from the gas.", "In 94 random steps of this kind, a second search with two to four times the tries found a path more than 0.1 eV lower, or one with no barrier, in 6, where barriers averaged 1.0 eV. Six slower ones hadn't ended, and neither search can find a mechanism that wasn't among its routes.", "On our structures, mostly of non-metals, VASP's single points repeated 133 of r²SCAN+rVV10's barriers to 0.008 eV on average (1% of their mean size), and 159 reaction energies to 0.012 eV (1%). A finer k-mesh moved such values by under 0.01 eV on average (under 1%), and by 0.17 eV at most.", "Energies are electronic ones, extrapolated to no smearing, with no zero-point, thermal or entropy terms and no spin–orbit coupling. They hold for this slab and coverage, and the slab's size wasn't varied for this case."], "reacting_bonds": {"where_the_product's_search_began": "Al(CH₃)₂ goes to the P atom and CH₃ to the Ga atom", "bonds_to_form": ["Al125–P3", "C126–Ga2"], "bonds_to_break": ["Al125–C126"]}, "outcome": "No path for this step was found, so the barrier is unknown. One search ended thus: “The path has a hump, at which no saddle was found.” The product is the lowest that a separate search with the potential found, relaxed by DFT.", "values": [{"quantity": "barrier", "definition": "No path was found.", "eV": null}, {"quantity": "adsorption energy", "definition": "The energy of the adsorbed complex less that of the reactants apart. It's negative where the gas binds, before it reacts. Only places near the reacting sites were searched.", "eV": {"r²SCAN+rVV10": -1.4, "HSE06-D3(BJ)": -1.49, "rev-vdW-DF2": -1.1, "RPBE": -0.54, "ωB97M-V": -1.35}, "agreement": "The slab's 4 methods with dispersion agree on the sign, and span 0.39 eV, or 28% of r²SCAN+rVV10's value. RPBE, without dispersion, has the same sign as r²SCAN+rVV10.", "zero_point_term_to_add_eV": {"r²SCAN+rVV10": 0.07}}, {"quantity": "reaction energy", "definition": "The energy of the surface after the step less that of the reactants apart. It's negative where the step releases energy.", "eV": {"r²SCAN+rVV10": -1.36, "HSE06-D3(BJ)": -1.52, "rev-vdW-DF2": -1.19, "RPBE": -0.59, "ωB97M-V": -1.37}, "agreement": "The slab's 4 methods with dispersion agree on the sign, and span 0.33 eV, or 24% of r²SCAN+rVV10's value. RPBE, without dispersion, has the same sign as r²SCAN+rVV10.", "zero_point_term_to_add_eV": {"r²SCAN+rVV10": 0.05}}], "states": {"about": "All of these are r²SCAN+rVV10's, unless a key names another method. An atom's number is its place in the cell, and a bonded neighbour is any atom within about 1.3 times the sum of the covalent radii, which at a saddle can be a mere contact. Energies count from the surface before the step, with any arriving gas far away. A slab's gap and edges are those of the whole thin slab at its k-points, surface states and underside included, so they aren't the material's own. Those points omit Γ, so they can overstate even the slab's gap, and serve only to compare states. Where a molecule has no bound empty level, its LUMO is a state of its box. The dipole is the whole cell's, and is positive where its positive end is on top.", "in_order": [{"state": "the surface before the step", "is": "a minimum", "bonded_neighbours_Å": {"Ga2": "P3 2.37, Ga11 2.51, Ga10 2.51", "P3": "Ga2 2.37, Ga15 2.39, Ga14 2.39"}, "bader_charges_e": {"Ga2": 0.42, "P3": -0.79}, "gap_eV": {"r²SCAN+rVV10": 1.48, "HSE06-D3(BJ)": 1.94}, "band_edges_from_the_vacuum_eV": {"r²SCAN+rVV10": {"highest_filled": -4.89, "lowest_empty": -3.41}, "HSE06-D3(BJ)": {"highest_filled": -5.05, "lowest_empty": -3.11}}, "dipole_e_Å": -0.3}, {"state": "the arriving gas", "is": "a molecule of AlC₃H₉", "lengths_Å": {"Al125–C126": 1.95}, "bonded_neighbours_Å": {"Al125": "C134 1.95, C130 1.95, C126 1.95", "C126": "H128 1.09, H129 1.09, H127 1.10, Al125 1.95"}, "bader_charges_e": {"Al125": 2.35, "C126": -0.75}, "homo_lumo_gap_eV": {"r²SCAN+rVV10": 5.76, "HSE06-D3(BJ)": 6.41}}, {"state": "the adsorbed complex", "is": "a minimum off the path, the lowest that was found with the gas whole, which may lie at another site", "energy_eV": -1.4, "lengths_Å": {"Al125–C126": 2.28, "Al125–P3": 2.38, "C126–Ga2": 2.11}, "bonded_neighbours_Å": {"Ga2": "C126 2.11, P3 2.48, Ga10 2.51, Ga11 2.51", "P3": "Al125 2.38, Ga15 2.39, Ga14 2.40, Ga2 2.48", "Al125": "C130 1.95, C134 1.96, C126 2.28, P3 2.38", "C126": "H128 1.09, H129 1.10, H127 1.10, Ga2 2.11, Al125 2.28"}, "bader_charges_e": {"Ga2": 0.57, "P3": -1.21, "Al125": 2.35, "C126": -0.64, "sum over the atoms from the gas": 0.23}, "gap_eV": {"r²SCAN+rVV10": 1.5, "HSE06-D3(BJ)": 1.96}, "dipole_e_Å": -0.22}, {"state": "the surface after the step", "is": "a minimum", "energy_eV": -1.36, "lengths_Å": {"Al125–P3": 2.32, "C126–Ga2": 1.97, "Al125–C126": 4.58}, "bonded_neighbours_Å": {"Ga2": "C126 1.97, Ga11 2.54, Ga10 2.54, P3 2.59", "P3": "Al125 2.32, Ga15 2.41, Ga14 2.41, Ga2 2.59", "Al125": "C130 1.95, C134 1.95, P3 2.32", "C126": "H129 1.09, H128 1.09, H127 1.09, Ga2 1.97"}, "bader_charges_e": {"Ga2": 0.69, "P3": -1.29, "Al125": 2.28, "C126": -0.38, "sum over the atoms from the gas": 0.33}, "gap_eV": {"r²SCAN+rVV10": 1.48, "HSE06-D3(BJ)": 1.95}, "band_edges_from_the_vacuum_eV": {"r²SCAN+rVV10": {"highest_filled": -4.75, "lowest_empty": -3.26}, "HSE06-D3(BJ)": {"highest_filled": -4.93, "lowest_empty": -2.99}}, "dipole_e_Å": -0.1}]}, "structures": {"about": "Positions in Å of the reacting groups and the atoms that hold them, with the vacuum along +z. The slab is periodic in its plane, so two bonded atoms may be printed a cell apart. The minima and saddles are r²SCAN+rVV10's.", "the surface before the step": "Ga2 7.75 6.79 14.72; P3 7.75 9.13 15.11; Ga10 5.62 5.82 13.80; Ga11 9.88 5.84 13.79; Ga14 5.94 9.54 13.61; Ga15 9.56 9.52 13.61", "the surface after the step": "Ga2 7.75 6.50 15.29; P3 7.75 9.06 14.92; Ga10 5.77 5.84 13.84; Ga11 9.73 5.87 13.84; Ga14 5.83 9.54 13.54; Ga15 9.67 9.52 13.54; Al125 7.79 10.78 16.49; C126 7.76 6.27 17.25; H127 7.77 5.20 17.48; H128 8.64 6.73 17.69; H129 6.86 6.71 17.69; C130 6.08 11.43 17.18; H131 5.27 11.31 16.46; H132 5.81 10.85 18.07; H133 6.13 12.48 17.48; C134 9.52 11.38 17.14; H135 9.51 12.42 17.47; H136 9.82 10.77 18.01; H137 10.31 11.27 16.40"}, "run_times": ["relaxations with the learned potential PET-MAD and D3(BJ) (124 atoms): 48 s on 8 vCPUs (Intel Xeon).", "search for the step's paths with the learned potential PET-MAD and D3(BJ), 2 runs (137 atoms): 3,382 to 3,468 s each on 16 vCPUs (AMD EPYC, Intel Xeon).", "r²SCAN+rVV10 relaxation in our DFT code, with the learned potential PET-MAD choosing the steps, 8 runs (124 to 137 atoms): 131 to 345 s each on 16 vCPUs (AMD EPYC, Intel Xeon, Intel Xeon Platinum 8488C).", "r²SCAN+rVV10 single point in our DFT code, with a search for lower electronic states, 8 runs (124 to 137 atoms): 167 to 560 s each on 16 vCPUs (AMD EPYC, Intel Xeon).", "r²SCAN+rVV10 relaxation of a molecule in our DFT code, with the learned potential PET-MAD choosing the steps (13 atoms): 23 s on 8 vCPUs (AMD EPYC).", "r²SCAN+rVV10 single point of a molecule in our DFT code, with a search for lower electronic states (13 atoms): 24 s on 8 vCPUs (AMD EPYC).", "r²SCAN+rVV10 search for saddles and their ends in our DFT code, with the learned potential PET-MAD choosing the steps, 2 runs (137 atoms): 5,737 to 8,806 s each on 16 vCPUs (AMD EPYC).", "search for the lowest product with the learned potential PET-MAD and D3(BJ) (137 atoms): 649 s on 16 vCPUs (AMD EPYC).", "rev-vdW-DF2 single point of a molecule in our DFT code, with a search for lower electronic states (13 atoms): 16 s on 8 vCPUs (AMD EPYC).", "RPBE single point of a molecule in our DFT code, with a search for lower electronic states (13 atoms): 10 s on 8 vCPUs (AMD EPYC).", "HSE06-D3(BJ) single point of a molecule in our DFT code, with a search for lower electronic states (13 atoms): 24 s on 8 vCPUs (AMD EPYC).", "ωB97M-V single point of a molecule in our DFT code, with a search for lower electronic states (13 atoms): 51 s on 8 vCPUs (AMD EPYC).", "rev-vdW-DF2 single point in our DFT code, with a search for lower electronic states, 4 runs (124 to 137 atoms): 120 to 363 s each on 16 vCPUs (AMD EPYC, Intel Xeon, Intel Xeon 6975P-C).", "RPBE single point in our DFT code, with a search for lower electronic states, 4 runs (124 to 137 atoms): 107 to 305 s each on 16 vCPUs (AMD EPYC, Intel Xeon).", "HSE06-D3(BJ) single point in our DFT code, with a search for lower electronic states, 2 runs (124 to 137 atoms): 1,747 to 2,328 s each on 16 vCPUs (Intel Xeon).", "a run of our DFT code that needed more memory, 2 runs (124 to 137 atoms): 1,418 to 2,019 s each on 16 vCPUs (AMD EPYC, Intel Xeon).", "ωB97M-V single point in our DFT code, with a search for lower electronic states, 2 runs (124 to 137 atoms): 3,882 to 4,518 s each on 32 vCPUs (AMD EPYC 9755, Intel Xeon).", "r²SCAN+rVV10 force constants by finite differences in our DFT code, 4 runs (124 to 137 atoms): 678 to 7,057 s each on 16 vCPUs (AMD EPYC, Intel Xeon).", "r²SCAN+rVV10 force constants by finite differences in our DFT code (13 atoms): 209 s on 8 vCPUs (AMD EPYC).", "HSE06-D3(BJ) single point in our DFT code, with a search for lower electronic states, 2 runs (137 atoms): 30 to 32 s each on one H100.", "ωB97M-V single point in our DFT code, with a search for lower electronic states, 2 runs (137 atoms): 91 to 94 s each on one H100."]}